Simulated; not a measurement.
{"formula": "ZrNiPb", "space_group": "F-43m", "property": "relaxed structure and formation energy", "method": {"name": "r²SCAN", "program": "dft", "known_error": "On alloys and other crystals with few anions or none in our tests, it missed measured formation enthalpies by 0.05 eV per atom and volumes by 1.5% on average. Its competing phases and elements may have used any of our builds. Put on one zero, their energies agreed within 0.13 meV per atom in nine of ten, but about one magnetic run in fifty ended in another state."}, "notes": ["A learned potential took the relaxation's first steps, and DFT finished it. No distortion of lower symmetry was looked for, except any that an order of spins or orbitals brings, so the crystal may be unstable against one.", "The values with spin–orbit coupling rest on a further run, with no atom moved. All the others leave it out.", "The hull is built from a list of measured and predicted phases of these elements, in the same method. Most of those were relaxed by a learned potential and then loosely by DFT, which in a few left the potential's cell as it was.", "In our tests the cohesive energies of 22 transition metals missed by 0.4 eV per atom on average, and a compound carries its elements' errors in proportion.", "Without spin–orbit coupling, which lowers free atoms of Tl, Pb, Bi and Po, the cohesive energy is too high.", "The formation energy is relative to ω-Zr (lower in r²SCAN than its usual form), ferromagnetic fcc Ni and fcc Pb.", "Our list of phases has no other structure of this formula, so none was compared.", "Without spin–orbit coupling, the gap in r²SCAN of a compound of Pb, Bi or Po can be far wider than the real one, as it is in PbTe and Bi₂Te₃."], "caution": "Some of these results are doubtful; see the notes after them.", "values": {"formation_energy_eV_per_atom": -0.499, "energy_above_hull_meV_per_atom": 0, "cohesive_energy_eV_per_atom": 4.89, "band_gap_eV": 0.46, "gap_is_direct": false, "least_direct_gap_eV": 1.19, "density_g_per_cm3": 9.97, "volume_Å3_per_atom": 19.82, "magnetic_order": "none", "formation_energy_with_spin_orbit_eV_per_atom": -0.503, "band_gap_with_spin_orbit_eV": 0.46, "least_direct_gap_with_spin_orbit_eV": 0.86, "dimensions_of_bonding": 3, "is_polar": false, "nearest_neighbours_Å": {"Ni–Pb": 2.68, "Zr–Ni": 2.68}, "neighbours": {"Zr": "4 Ni at 2.68 Å and 6 Pb at 3.10 Å", "Ni": "4 Zr at 2.68 Å and 4 Pb at 2.68 Å", "Pb": "4 Ni at 2.68 Å and 6 Zr at 3.10 Å"}, "lowest_mixture_of_other_formulas": [{"formula": "Zr2Ni2Pb", "space_group": "P4_2/mnm", "share_of_atoms": 0.833, "formation_energy_eV_per_atom": -0.453, "structure_is_by_analogy": true}, {"formula": "Pb", "share_of_atoms": 0.167}], "energy_above_that_mixture_meV_per_atom": -121}, "structure": {"cell": {"a": 6.196}, "sites": [["Zr", "4a", 0, 0, 0], ["Ni", "4c", 0.25, 0.25, 0.25], ["Pb", "4b", 0.5, 0.5, 0.5]], "relaxed_in": "r²SCAN", "before_relaxation": {"source": "a calculated one from the Open Quantum Materials Database", "space_group": "F-43m", "cell": {"a": 6.249}, "sites": [["Zr", "4a", 0, 0, 0], ["Ni", "4c", 0.25, 0.25, 0.25], ["Pb", "4b", 0.5, 0.5, 0.5]]}}, "notes_on_the_results": {"notes": ["With a gap as narrow as this crystal's, r²SCAN can put the wrong valley lowest, as it does in Ge.", "The relaxed crystal is itself among the listed phases, one built by analogy with a form of ZrNiSn.", "No moments survive from a start with parallel spins.", "The band gap is indirect, from Γ to X. The least direct gap lies at X."]}, "run_times": {"relaxation_and_ground_state": ["The learned potential PET-OMat, first guess at the structure, which DFT may not use (3 atoms): 10 s on 4 vCPUs (Intel Xeon).", "r²SCAN single point, 4 runs (3 atoms): from 3 s (864 k-points) to 6 s (6×6×6 k-mesh) on 4 vCPUs (AMD EPYC), summing to 18 s.", "r²SCAN relaxation (3 atoms, 7×7×7 k-mesh, 4 steps): 9 s on 4 vCPUs (AMD EPYC).", "r²SCAN single point with band energies, 2 runs (3 atoms, 7×7×7 k-mesh): 3 s (bands at 5 k-points) and 9 s (bands at 73 k-points) on 4 vCPUs (AMD EPYC).", "r²SCAN+SOC single point with band energies (3 atoms, 6×6×6 k-mesh, bands at 9 k-points): 4 s on 4 vCPUs (AMD EPYC).", "Together these used 3.5 vCPU-minutes."]}}